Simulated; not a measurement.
{"series": "Loss of H from CHₙBr₄₋ₙ as a radical, in the gas", "what_changes": "the number of H ligands, n", "about": "These values are gathered from the members' own records, and the series may have further members that aren't given here. A pair of members is compared in the methods that have both. The methods disagree on it if two put it in opposite orders, each by more than any stated margin, and it's otherwise too close to tell if one is within that margin. Signs are counted likewise. A percentage is null where the mean size is within the margin. Agreement between methods doesn't show that they're right.", "quantities": [{"quantity": "the reaction's enthalpy at 298 K, in kJ/mol", "methods_and_checks": ["Single points, in Gaussian bases, on PBE0-D3(BJ) structures, with shared vibrational and spin–orbit terms. CCSD(T) is in a triple-zeta basis, with MP2's correction to quadruple zeta. A member may never have been made. The check that follows covers only the members that are marked as within it. On 36 measured main-group bond enthalpies (nearly all to H, halogens or alkyls, and none of them to Ga or In), ωB97M-V is off by a mean of 10 kJ/mol (3.1%), and passes the marks that were set beforehand."], "members": [{"member": "CHBr3", "note": "It's within the check.", "ωB97M-V": 393.1, "PBE0-D3(BJ)": 373.1, "r²SCAN-D4": 367.4, "ωB97M(2)": 393.4, "CCSD(T)": 393.0}, {"member": "CH2Br2", "note": "It's within the check.", "ωB97M-V": 407.4, "PBE0-D3(BJ)": 389.9, "r²SCAN-D4": 383.8, "ωB97M(2)": 408.4, "CCSD(T)": 407.5}, {"member": "CH3Br", "note": "It's within the check.", "ωB97M-V": 420.6, "PBE0-D3(BJ)": 405.8, "r²SCAN-D4": 399.3, "ωB97M(2)": 422.5, "CCSD(T)": 420.3}, {"member": "CH4", "note": "It's within the check.", "ωB97M-V": 438.7, "PBE0-D3(BJ)": 426.1, "r²SCAN-D4": 419.3, "ωB97M(2)": 440.6, "CCSD(T)": 436.2}], "agreement": {"margin": 4.0, "all methods": {"on_each_member's_sign": {"agree": 4, "disagree": 0}, "on_each_pair's_order": {"agree": 6, "disagree": 0}}, "PBE0-D3(BJ) against ωB97M-V": {"on_each_member's_sign": {"agree": 4, "disagree": 0}, "on_each_pair's_order": {"agree": 6, "disagree": 0}, "mean_difference": -16.2, "mean_absolute_difference_as_percent_of_the_mean_size": 3.9, "mean_absolute_difference_in_changes_between_members_as_percent_of_their_mean_size": 16.6}, "r²SCAN-D4 against ωB97M-V": {"on_each_member's_sign": {"agree": 4, "disagree": 0}, "on_each_pair's_order": {"agree": 6, "disagree": 0}, "mean_difference": -22.5, "mean_absolute_difference_as_percent_of_the_mean_size": 5.4, "mean_absolute_difference_in_changes_between_members_as_percent_of_their_mean_size": 14.1}, "ωB97M(2) against ωB97M-V": {"on_each_member's_sign": {"agree": 4, "disagree": 0}, "on_each_pair's_order": {"agree": 6, "disagree": 0}, "mean_difference": 1.27, "mean_absolute_difference_as_percent_of_the_mean_size": 0.3, "mean_absolute_difference_in_changes_between_members_as_percent_of_their_mean_size": 3.8}, "CCSD(T) against ωB97M-V": {"on_each_member's_sign": {"agree": 4, "disagree": 0}, "on_each_pair's_order": {"agree": 6, "disagree": 0}, "mean_difference": -0.7, "mean_absolute_difference_as_percent_of_the_mean_size": 0.2, "mean_absolute_difference_in_changes_between_members_as_percent_of_their_mean_size": 5.3}}}, {"quantity": "the length of the bond that breaks, in Å", "methods_and_checks": ["Relaxed in PBE0-D3(BJ), in the DFT code. On 33 measured gas-phase bond lengths, PBE0-D3(BJ) is off by a mean of 0.009 Å (0.5%), and passes the marks that were set beforehand."], "members": [{"member": "CHBr3", "PBE0-D3(BJ)": 1.082}, {"member": "CH2Br2", "PBE0-D3(BJ)": 1.083}, {"member": "CH3Br", "PBE0-D3(BJ)": 1.085}, {"member": "CH4", "PBE0-D3(BJ)": 1.089}]}]}